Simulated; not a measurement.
{"formula": "Cr3Fe2Si2", "space_group": "R3m", "property": "magnetic ground state among collinear orders", "method": {"name": "r²SCAN", "program": "dft", "known_error": "On metals of V to Ni other than oxides and halides in our tests, it told rightly whether a magnet has a net moment or is an antiferromagnet in 82 of 96, made strong magnets' net moments 14% too large on average, and gave moments to 13 of 22 that have no magnetic order. Its competing phases and elements may have used any of our builds. Put on one zero, their energies agreed within 0.13 meV per atom in nine of ten, but about one magnetic run in fifty ended in another state."}, "notes": ["The moments are spins alone, and a site's is that within a sphere whose radius is about 0.4 of its atom's shortest bond.", "A label such as Cr1 counts that element's sites, in the structure's order.", "The polarisation is averaged over about 0.1 eV.", "Moments that are too large can reverse the polarisation's sign, as they do in iron.", "r²SCAN puts the magnetic metals Cr, Fe and Co too low in energy beside many of their compounds, so one that has been made can seem unstable, most of all where that element is among its competing phases.", "In our tests r²SCAN made most magnetic metals' net moments too large, a few by over half. A weak moment can be several times too large, and even a large one may not be real."], "caution": "Some of these results are doubtful; see the notes after them.", "structure": {"cell": {"a": 3.958, "c": 17.356}, "sites": [["Cr", "3a", 0, 0, 0], ["Cr", "3a", 0, 0, 0.2836], ["Cr", "3a", 0, 0, 0.5717], ["Fe", "3a", 0, 0, 0.1416], ["Fe", "3a", 0, 0, 0.718], ["Si", "3a", 0, 0, 0.4246], ["Si", "3a", 0, 0, 0.8555]], "relaxed_in": "r²SCAN", "starting_structure": "a calculated one from the Open Quantum Materials Database"}, "values": {"magnetic_order": "ferrimagnetic", "kind_of_order_is_decided_in_this_method": true, "net_moment_μB_per_formula_unit": 2.32, "magnetisation_T": 0.34, "site_moments_μB": {"Cr1": 1.69, "Cr2": -1.4, "Cr3": 1.74, "Fe1": -0.99, "Fe2": 1.08}, "spin_polarisation_at_fermi_level_percent": 72, "list_of_orders": [{"order": "the ground state's order (spins opposed in all of the Cr2–Cr3 pairs at 2.42 Å, all of the Cr1–Cr2 pairs at 2.44 Å, none of the Cr1–Fe2 pairs at 2.45 Å, all of the Cr1–Fe1 pairs at 2.46 Å and none of the Cr2–Fe1 pairs at 2.46 Å)", "energy_meV_per_magnetic_atom": 0}, {"order": "spins opposed in all of the Cr2–Cr3 pairs at 2.42 Å, all of the Cr1–Cr2 pairs at 2.44 Å and none of the Cr1–Fe2 pairs at 2.45 Å (0.9 μB on only half of the Fe)", "energy_meV_per_magnetic_atom": 12.4}, {"order": "spins opposed in 2/3 of the Cr2–Cr3 pairs at 2.42 Å, 2/3 of the Cr1–Cr2 pairs at 2.44 Å, 1/3 of the Cr1–Fe2 pairs at 2.45 Å, all of the Cr1–Fe1 pairs at 2.46 Å and none of the Cr2–Fe1 pairs at 2.46 Å (0.3 to 1.0 μB on Cr and 0.9 to 1.7 μB on Fe)", "energy_meV_per_magnetic_atom": 47}]}, "ground_state": {"method": "r²SCAN", "program": "dft", "energy_above_hull_meV_per_atom": 134}, "notes_on_the_results": {"notes": ["By their coarse meshes of k-points, the list's energies can be several meV off.", "Spins are opposed in all of the Cr2–Cr3 pairs at 2.42 Å and in all of the Cr1–Cr2 pairs at 2.44 Å.", "This is the lowest state found from 45 collinear starts. The list's distances and energies, per Cr or Fe atom, are from rougher runs with fewer k-points, on the structure relaxed from parallel spins. Some spins of a parallel start turned over by themselves, so there is no relaxed parallel state to compare with. The list leaves out further states, from +52 up."]}}